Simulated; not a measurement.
{"title": "On fluorinated monoclinic HfO₂(-111), with 18.3 F per nm², AlH(CH₃)₂ hands one H to one Hf atom, and leaves with one of the surface's halogen atoms", "sort": "barrier of a ligand exchange", "process": "A model of a step in thermal atomic layer etching. Materials and reagents are varied systematically, so this pair needn't be a known or workable etch.", "equation": "F* + AlH(CH₃)₂ → H* + AlF(CH₃)₂", "notation": "A star marks what is bound to the surface. Each gas is the one written molecule, though some would condense or form dimers, as those of Al and Ga do strongly.", "surface": "fluorinated monoclinic HfO₂(-111), with 18.3 F per nm². The reacting atom is one of the top Hf atoms, chosen for its bonds to F. It starts with 5 F and 3 O as neighbours, of which 1 F is terminal. Only paths that hand the ligand to that atom were searched.", "series": [{"series": "On fluorides and fluorinated surfaces, AlH(CH₃)₂ hands one H to a metal atom, and leaves with one of the surface's halogen atoms", "what_changes": "the surface", "here": "fluorinated monoclinic HfO₂(-111), with 18.3 F per nm²"}, {"series": "On fluorinated monoclinic HfO₂(-111), with 18.3 F per nm², a reagent hands one H to one Hf atom, and leaves with one of the surface's halogen atoms", "what_changes": "the reagent", "here": "AlH(CH₃)₂"}, {"series": "On fluorinated monoclinic HfO₂(-111), with 18.3 F per nm², Al(CH₃)₂L hands one L to one Hf atom, and leaves with one of the surface's halogen atoms", "what_changes": "the ligand L", "here": "H"}], "method": {"slab": "The slab was cut from the bulk crystal, with 3 trilayers, of which the lowest is held. Some of the top layer's O were each exchanged for two F, at places that were sought with the learned potential PET-MAD and ranked in r²SCAN+rVV10. That layer is an oxyfluoride, with about a quarter of the F below the surface. Its back has the same ending, which is held too. For this record DFT relaxed all but the 48 held atoms of the slab's 132 (Hf₃₆O₄₈F₄₈), in a periodic cell of 11.87 by 12.09 Å at 114° (1.31 nm²) that is 27.5 Å high.", "dft": "Plane-wave PAW DFT, with a cutoff of 570 eV (around which the plane waves fade out), the Γ point alone, Gaussian smearing of 0.02 eV and a dipole correction. Each gas is one molecule in a box, at the same cutoff. Structures were converged on r²SCAN+rVV10's own forces, to 0.03 eV/Å unless a doubt says otherwise, by our optimiser, in which a learned potential only chooses the next point. Each energy is then a single point with a search for lower electronic states, magnetic ones included. The values in HSE06-D3(BJ), rev-vdW-DF2, RPBE and ωB97M-V are such single points on r²SCAN+rVV10's structures, and not those methods' own minima or saddles. RPBE has no dispersion term, so can put a state that dispersion binds, as it does a large adsorbed molecule, far too high.", "search": "Paths were searched with the potential PET-MAD (PET-MAD-S 1.6, learned from r²SCAN without spin), with D3(BJ) added. From 15 choices of reacting atoms it relaxed 210 poses with the bonds half made, tried to climb from 44 of them to saddles, and drove the bonds from 20 other starts, and found 23 paths, repeats included. The choices were of these sorts: Al goes to a terminal F of the same Hf atom; Al goes to a terminal F that isn't bonded to that Hf atom; Al goes to a bridging F of the same Hf atom; Al goes to a bridging F that isn't bonded to that Hf atom. 4 of the lowest paths were then tried in DFT. The record gives one that runs downhill from the gas if there is one, and otherwise the lowest, preferring those without side reactions. Each saddle has a negative curvature in DFT, and was followed down on both sides. A lower path, or another reaction altogether, may exist. Any barrier between the gas and the path's start wasn't searched for in DFT. Where a path's products lie above its saddle, it was ranked mostly by their energy in the potential. The potential also searched for deeper bound states, from about 30 starts in which the ligand had already passed. By the potential, none was deep enough for its rise to the products to exceed the path's largest.", "zero_point_terms": "They are harmonic, from the vibrations of 14 atoms at and around the reacting bonds, with all the others held.", "warnings": "The optimiser's points go through the program's interface for dynamics, which can warn of a trajectory's energy whenever the search jumps to an unrelated structure. A real change of electronic state at a given structure shows against its single point, and is then listed as a doubt."}, "known_errors": ["This sort missed our check against the temperatures at which chlorosilanes begin to exchange Cl for F on fluoride powders, which tests only an order. Over 14 cases, the path's highest point over the free reagent in r²SCAN+rVV10 put 16 of 22 like pairs (73%) in the measured order, where the mark was 75% and chance gives 50%. No other reagent or sort of surface was tested. Si(CH₃)₄, which doesn't react, lay above SiCl₄ on 5 of the 5 fluorides that have both values, where the mark was 5 of 6. No single step's measured barrier was found.", "A search with twice the effort and another seed led DFT to a highest saddle or a product over 0.1 eV lower in 8 of 28 repeated cases (by up to 1.19 eV), and to another sort of outcome in 3. On bare oxides alone, it found a lower one in 4 of 7. A finer k-mesh changed 14 cases' energies by 0.003 eV on average (0.4% of their mean size), and by at most 0.01.", "Molecules and crystals passed our check of the changes between like cases, against measured or tabulated enthalpies, which include the vibrations that these energies lack. r²SCAN+rVV10's mean errors, with their shares of the enthalpies' mean size, were 0.17 eV (5%) for 19 sublimations of halides, 0.10 eV (9%) for 13 gaseous dimers and adducts, 0.31 eV (33%) for 9 gas reactions that each exchange two to four F for Cl (half of it from InF₃ alone) and 0.33 eV (35%) for 4 reactions that form gaseous acetylacetonates. In the first two groups its values mostly lie above the enthalpies. On r²SCAN+rVV10's structures the four shares were 4, 8, 50 and 52% in HSE06-D3(BJ); 11, 10, 39 and 46% in rev-vdW-DF2; 43, 42, 41 and 53% in RPBE; 4, 5, 35 and 24% in ωB97M-V.", "Energies are electronic ones, extrapolated to no smearing, with no zero-point, thermal or entropy terms and no spin–orbit coupling. They hold for this slab and coverage, and the slab's size wasn't varied for this case."], "doubts": ["Some of these results are doubtful; see the notes after them."], "reacting_bonds": {"site_and_mechanism": "Al goes to a bridging F that isn't bonded to that Hf atom", "bonds_to_form": ["H134–Hf112", "Al133–F126"], "bonds_to_break": ["Al133–H134"]}, "outcome": "Two saddles were found on the path. The step's largest rise is from the path's end to the products apart.", "values": [{"quantity": "barrier", "definition": "The energy of saddle 1 less that of the path's start. It's the path's largest rise from a minimum to a later saddle.", "eV": {"r²SCAN+rVV10": 1.1, "HSE06-D3(BJ)": 1.08, "rev-vdW-DF2": 1.03, "RPBE": 1.13, "ωB97M-V": 1.07}, "agreement": "The slab's 4 methods with dispersion span 0.07 eV, or 6% of r²SCAN+rVV10's value.", "zero_point_term_to_add_eV": {"r²SCAN+rVV10": -0.02}}, {"quantity": "saddle's energy from the gas", "definition": "The energy of saddle 1 less that of the reactants apart. It's negative where the saddle lies below the gas's level.", "eV": {"r²SCAN+rVV10": -0.68, "HSE06-D3(BJ)": -0.8, "rev-vdW-DF2": -0.47, "RPBE": 0.57, "ωB97M-V": -0.68}, "agreement": "The slab's 4 methods with dispersion agree on the sign, and span 0.33 eV, or 49% of r²SCAN+rVV10's value. RPBE, without dispersion, has the opposite sign to r²SCAN+rVV10.", "zero_point_term_to_add_eV": {"r²SCAN+rVV10": 0.1}}, {"quantity": "reverse barrier", "definition": "The energy of saddle 1 less that of the path's end. It's the largest such rise on the way back from the path's end.", "eV": {"r²SCAN+rVV10": 1.75, "HSE06-D3(BJ)": 1.78, "rev-vdW-DF2": 1.73, "RPBE": 1.94, "ωB97M-V": 1.76}, "agreement": "The slab's 4 methods with dispersion span 0.05 eV, or 3% of r²SCAN+rVV10's value.", "zero_point_term_to_add_eV": {"r²SCAN+rVV10": -0.06}}, {"quantity": "largest rise", "definition": "Each method's own largest rise from one state to a later one, between the reactants and the products, among the states that it calculated. In r²SCAN+rVV10 it's from the path's end to the products apart.", "eV": {"r²SCAN+rVV10": 2.45, "HSE06-D3(BJ)": 2.41, "rev-vdW-DF2": 2.06, "RPBE": 1.13, "ωB97M-V": 2.46}, "agreement": "The slab's 4 methods with dispersion span 0.40 eV, or 16% of r²SCAN+rVV10's value.", "zero_point_term_to_add_eV": {"r²SCAN+rVV10": -0.09}}, {"quantity": "adsorption energy", "definition": "The energy of the path's start less that of the reactants apart. It's negative where the gas binds. That state is a chemically bound adduct, with Al133–F128 formed. Only places near the reacting sites were searched.", "eV": {"r²SCAN+rVV10": -1.78, "HSE06-D3(BJ)": -1.89, "rev-vdW-DF2": -1.5, "RPBE": -0.56, "ωB97M-V": -1.74}, "agreement": "The slab's 4 methods with dispersion agree on the sign, and span 0.39 eV, or 22% of r²SCAN+rVV10's value. RPBE, without dispersion, has the same sign as r²SCAN+rVV10.", "zero_point_term_to_add_eV": {"r²SCAN+rVV10": 0.12}}, {"quantity": "reaction energy", "definition": "The energy of the products apart less that of the reactants apart. It's negative where the step releases energy. The surface after was relaxed from this path's end, and may not be in its lowest form.", "eV": {"r²SCAN+rVV10": 0.02, "HSE06-D3(BJ)": -0.17, "rev-vdW-DF2": -0.14, "RPBE": -0.41, "ωB97M-V": 0.02}, "agreement": "The slab's 4 methods with dispersion lie on both sides of zero, and span 0.19 eV.", "zero_point_term_to_add_eV": {"r²SCAN+rVV10": 0.06}}, {"quantity": "reaction energy before anything leaves", "definition": "The energy of the path's end less that of the reactants apart.", "eV": {"r²SCAN+rVV10": -2.43, "HSE06-D3(BJ)": -2.58, "rev-vdW-DF2": -2.2, "RPBE": -1.37, "ωB97M-V": -2.44}, "agreement": "The slab's 4 methods with dispersion agree on the sign, and span 0.38 eV, or 16% of r²SCAN+rVV10's value. RPBE, without dispersion, has the same sign as r²SCAN+rVV10.", "zero_point_term_to_add_eV": {"r²SCAN+rVV10": 0.15}}, {"quantity": "desorption energy of what leaves", "definition": "The energy of the products apart less that of the path's end. It includes the surface's relaxation afterwards, and no barrier to it was searched for.", "eV": {"r²SCAN+rVV10": 2.45, "HSE06-D3(BJ)": 2.41, "rev-vdW-DF2": 2.06, "RPBE": 0.96, "ωB97M-V": 2.46}, "agreement": "The slab's 4 methods with dispersion agree on the sign, and span 0.40 eV, or 16% of r²SCAN+rVV10's value. RPBE, without dispersion, has the same sign as r²SCAN+rVV10.", "zero_point_term_to_add_eV": {"r²SCAN+rVV10": -0.09}}, {"quantity": "reaction energy once the surface has settled", "definition": "The same equation's energy, with the surface after in the lowest form that a separate search found for the ligand on that atom. It was relaxed by DFT, at a cutoff of 570 eV throughout, and no path to it was calculated. This record's doubts don't cover that form.", "eV": {"r²SCAN+rVV10": -0.04, "rev-vdW-DF2": -0.23, "RPBE": -0.54, "HSE06-D3(BJ)": -0.26, "ωB97M-V": -0.03}, "agreement": "The slab's 4 methods with dispersion agree on the sign, and span 0.23 eV. RPBE, without dispersion, has the same sign as r²SCAN+rVV10."}], "rate_constants": {"about": "log₁₀ of rates in s⁻¹ over one saddle at one site, by harmonic transition-state theory. Each takes its method's energies, and r²SCAN+rVV10's quantum vibrations of the atoms that the zero-point terms cover, with those under 50 cm⁻¹ raised to that. The spread is that of the methods with dispersion. It isn't the whole error, since tunnelling, other paths, anharmonic motion and the other atoms' entropy are left out. None is given where a barrier is too low for the theory, or from a molecule that the method binds by under 3kT. They haven't been checked against measurements, and aren't rates of growth or etching.", "tables": [{"of": "From the gas over saddle 1. It's for a free site and an ideal gas at 1 Torr, and holds while adsorbed molecules mostly desorb again. None is given where they would mostly fill the site. The products lie above this saddle, so the whole step can be far slower.", "rates": [{"celsius": 350, "log10_per_second": {"r²SCAN+rVV10": null, "HSE06-D3(BJ)": null, "rev-vdW-DF2": 2.8, "RPBE": -5.6, "ωB97M-V": null}}]}, {"of": "From the path's start over saddle 1. The molecule can desorb instead, so this doesn't rank gases by how readily they react. The products lie above this saddle, so the whole step can be far slower.", "rates": [{"celsius": 150, "log10_per_second": {"r²SCAN+rVV10": -0.2, "HSE06-D3(BJ)": 0.0, "rev-vdW-DF2": 0.6, "RPBE": -0.6, "ωB97M-V": 0.2}, "spread_in_decades": 0.8}, {"celsius": 250, "log10_per_second": {"r²SCAN+rVV10": 2.3, "HSE06-D3(BJ)": 2.4, "rev-vdW-DF2": 3.0, "RPBE": 2.0, "ωB97M-V": 2.6}, "spread_in_decades": 0.7}, {"celsius": 350, "log10_per_second": {"r²SCAN+rVV10": 4.0, "HSE06-D3(BJ)": 4.1, "rev-vdW-DF2": 4.5, "RPBE": 3.7, "ωB97M-V": 4.2}, "spread_in_decades": 0.5}]}, {"of": "Backwards from the path's end over saddle 1. The molecule can desorb instead, so this doesn't rank gases by how readily they react.", "rates": [{"celsius": 150, "log10_per_second": {"r²SCAN+rVV10": -7.6, "HSE06-D3(BJ)": -7.9, "rev-vdW-DF2": -7.3, "RPBE": -9.8, "ωB97M-V": -7.8}, "spread_in_decades": 0.6}, {"celsius": 250, "log10_per_second": {"r²SCAN+rVV10": -3.7, "HSE06-D3(BJ)": -4.0, "rev-vdW-DF2": -3.5, "RPBE": -5.5, "ωB97M-V": -3.8}, "spread_in_decades": 0.5}, {"celsius": 350, "log10_per_second": {"r²SCAN+rVV10": -1.0, "HSE06-D3(BJ)": -1.3, "rev-vdW-DF2": -0.9, "RPBE": -2.6, "ωB97M-V": -1.2}, "spread_in_decades": 0.4}]}]}, "notes": ["Where two minima follow each other on the path, the saddle between them wasn't located. They can differ in conformation or in bonding.", "The potential also found a route to the products apart with no saddle, whose top it puts at -0.1 eV, so the gas may be able to leave without crossing this one."], "states": {"about": "All of these are r²SCAN+rVV10's, unless a key names another method. An atom's number is its place in the cell, and a bonded neighbour is any atom within about 1.3 times the sum of the covalent radii, which at a saddle can be a mere contact. Energies count from the surface before the step, with any arriving gas far away. An imaginary wavenumber is from DFT's curvature along a direction that the optimiser's model gave, so its size is a lower limit. Stiff vibrations are the harmonic ones above 1300 cm⁻¹, of the atoms around the reacting bonds alone. A slab's gap and edges are those of the whole thin slab at its k-points, surface states and underside included, so they aren't the material's own. Where a molecule has no bound empty level, its LUMO is a state of its box. The dipole is the whole cell's, and is positive where its positive end is on top.", "in_order": [{"state": "the surface before the step", "is": "a minimum", "bonded_neighbours_Å": {"Hf112": "F131 1.89, F102 2.18, F119 2.21, F122 2.32, F116 2.42, O109 2.02, O89 2.15, O86 2.17", "F126": "Hf105 2.00, Hf108 2.35"}, "bader_charges_e": {"Hf112": 2.82, "F126": -0.72}, "gap_eV": {"r²SCAN+rVV10": 5.26, "HSE06-D3(BJ)": 6.45}, "band_edges_from_the_vacuum_eV": {"r²SCAN+rVV10": {"highest_filled": -9.73, "lowest_empty": -4.48}, "HSE06-D3(BJ)": {"highest_filled": -10.62, "lowest_empty": -4.17}}, "dipole_e_Å": 0.02}, {"state": "the arriving gas", "is": "a molecule of AlC₂H₇", "lengths_Å": {"Al133–H134": 1.59}, "bonded_neighbours_Å": {"Al133": "H134 1.59, C139 1.95, C135 1.95", "H134": "Al133 1.59"}, "bader_charges_e": {"Al133": 2.32, "H134": -0.77}, "homo_lumo_gap_eV": {"r²SCAN+rVV10": 5.52, "HSE06-D3(BJ)": 6.16}}, {"state": "the path's start", "is": "a minimum", "energy_eV": -1.78, "lengths_Å": {"H134–Hf112": 4.15, "Al133–F126": 3.93, "Al133–H134": 1.7}, "bonded_neighbours_Å": {"Hf112": "F131 1.89, F102 2.18, F119 2.19, F116 2.22, F122 2.40, O109 1.99, O86 2.18, O89 2.18", "F126": "Hf105 2.03, Hf108 2.21", "Al133": "H134 1.70, F128 1.86, C139 1.94, C135 1.94", "H134": "Al133 1.70, Hf105 1.95"}, "bader_charges_e": {"Hf112": 2.82, "F126": -0.72, "Al133": 2.4, "H134": -0.69, "sum over the atoms from the gas": 0.24}, "gap_eV": {"r²SCAN+rVV10": 2.71, "HSE06-D3(BJ)": 3.65}, "dipole_e_Å": 0.09, "other_bonds_since_the_reactants": "Hf105–H134 and F128–Al133 formed, and Hf106–F125 parted"}, {"state": "saddle 1", "is": "a saddle", "energy_eV": -0.68, "lengths_Å": {"H134–Hf112": 3.45, "Al133–F126": 2.48, "Al133–H134": 2.09}, "angles_deg": {"Al133–H134–Hf112": 134, "H134–Al133–F126": 61}, "imaginary_wavenumber_per_cm": 144, "bonded_neighbours_Å": {"Hf112": "F131 1.90, F116 2.11, F119 2.17, F102 2.35, F122 2.53, O109 1.98, O86 2.07, O89 2.19", "F126": "Hf105 1.95", "Al133": "F128 1.87, C139 1.93, C135 1.93, Hf105 3.32", "H134": "Hf105 2.02, Hf98 2.20"}, "bader_charges_e": {"Hf112": 2.8, "F126": -0.75, "Al133": 2.4, "H134": -0.6}, "gap_eV": {"r²SCAN+rVV10": 2.84, "HSE06-D3(BJ)": 3.77}, "dipole_e_Å": 0.18, "other_bonds_since_the_reactants": "Hf98–F122, Hf98–H134, Hf105–Al133, Hf105–H134 and F128–Al133 formed, and Hf106–F125 and Hf108–F126 parted"}, {"state": "intermediate 1", "is": "a minimum", "energy_eV": -1.11, "lengths_Å": {"H134–Hf112": 3.13, "Al133–F126": 1.87, "Al133–H134": 2.75}, "other_bonds_since_the_reactants": "Hf98–F122, Hf98–H134, Hf105–H134 and F128–Al133 formed, and Hf106–F125 and Hf108–F126 parted"}, {"state": "intermediate 2", "is": "a minimum", "energy_eV": -1.16, "lengths_Å": {"H134–Hf112": 3.09, "Al133–F126": 1.88, "Al133–H134": 2.77}, "other_bonds_since_the_reactants": "Hf98–F122, Hf98–H134, Hf103–F129, Hf105–H134 and F128–Al133 formed, and Hf106–F125 and Hf108–F126 parted"}, {"state": "saddle 2", "is": "a saddle", "energy_eV": -1.12, "lengths_Å": {"H134–Hf112": 2.83, "Al133–F126": 1.87, "Al133–H134": 2.93}, "angles_deg": {"Al133–H134–Hf112": 134, "H134–Al133–F126": 53}, "imaginary_wavenumber_per_cm": 92, "bonded_neighbours_Å": {"Hf112": "F131 1.89, F116 2.06, F119 2.16, F122 2.46, F102 2.57, O109 1.97, O86 2.13, O89 2.27", "F126": "Al133 1.87, Hf105 2.08", "Al133": "F126 1.87, F128 1.87, C139 1.93, C135 1.93", "H134": "Hf98 1.97, Hf105 1.97"}, "bader_charges_e": {"Hf112": 2.8, "F126": -0.83, "Al133": 2.45, "H134": -0.53}, "gap_eV": {"r²SCAN+rVV10": 2.67, "HSE06-D3(BJ)": 3.62}, "dipole_e_Å": 0.12, "other_bonds_since_the_reactants": "Hf98–H134, Hf103–F129, Hf105–H134 and F128–Al133 formed, and Hf106–F125 and Hf108–F126 parted"}, {"state": "the path's end", "is": "a minimum", "energy_eV": -2.43, "lengths_Å": {"H134–Hf112": 2.05, "Al133–F126": 1.83, "Al133–H134": 3.96}, "bonded_neighbours_Å": {"Hf112": "F131 1.89, F116 2.17, F119 2.21, F122 2.49, O109 2.00, O86 2.12, O89 2.13, H134 2.05", "F126": "Al133 1.83, Hf105 2.08", "Al133": "F126 1.83, F128 1.85, C139 1.93, C135 1.94", "H134": "Hf105 1.91, Hf98 1.99, Hf112 2.05"}, "bader_charges_e": {"Hf112": 2.77, "F126": -0.84, "Al133": 2.46, "H134": -0.58}, "gap_eV": {"r²SCAN+rVV10": 2.7, "HSE06-D3(BJ)": 3.66}, "dipole_e_Å": 0.13, "other_bonds_since_the_reactants": "Hf98–F122, Hf98–H134, Hf105–H134, Hf108–F116 and F128–Al133 formed, and Hf98–F116, F102–Hf112, Hf106–F125 and Hf108–F126 parted"}, {"state": "the surface after the step", "is": "a minimum", "lengths_Å": {"H134–Hf112": 2.3}, "stiff_vibrations_per_cm": [1620], "bonded_neighbours_Å": {"Hf112": "F131 1.89, F116 2.16, F119 2.20, F122 2.43, O109 2.01, O89 2.11, O86 2.15, H134 2.30", "H134": "Hf105 1.93, Hf98 2.06, Hf112 2.30"}, "bader_charges_e": {"Hf112": 2.79, "H134": -0.58}, "gap_eV": {"r²SCAN+rVV10": 5.05, "HSE06-D3(BJ)": 6.25}, "band_edges_from_the_vacuum_eV": {"r²SCAN+rVV10": {"highest_filled": -9.82, "lowest_empty": -4.77}, "HSE06-D3(BJ)": {"highest_filled": -10.71, "lowest_empty": -4.46}}, "dipole_e_Å": -0.07, "other_bonds_since_the_reactants": "Hf98–H134, Hf105–H134 and Hf108–F116 formed, and Hf98–F116, F102–Hf112 and Hf106–F125 parted"}, {"state": "the leaving gas", "is": "a molecule of AlC₂H₆F", "lengths_Å": {"Al133–F126": 1.66}, "bonded_neighbours_Å": {"F126": "Al133 1.66", "Al133": "F126 1.66, C139 1.94, C135 1.94"}, "bader_charges_e": {"F126": -0.89, "Al133": 2.41}, "homo_lumo_gap_eV": {"r²SCAN+rVV10": 6.15, "HSE06-D3(BJ)": 6.7}}]}, "structures": {"about": "Positions in Å of the reacting groups and the atoms that hold them, with the vacuum along +z. The minima and saddles are r²SCAN+rVV10's. The slab is periodic in its plane, so two bonded atoms may be printed a cell apart.", "the path's start": "Hf98 -4.11 5.42 14.08; Hf105 -1.10 6.96 14.73; Hf108 1.98 5.59 14.76; Hf112 -1.41 3.32 15.02; F126 0.39 6.47 16.02; F128 -3.92 8.39 16.32; Al133 -2.94 7.66 17.72; H134 -1.83 7.17 16.53; C135 -2.17 9.13 18.73; H136 -2.76 10.04 18.64; H137 -2.14 8.87 19.79; H138 -1.15 9.38 18.43; C139 -3.86 6.10 18.42; H140 -3.72 5.20 17.82; H141 -3.48 5.88 19.42; H142 -4.93 6.28 18.50", "saddle 1": "Hf98 -4.10 5.43 14.24; Hf105 -1.26 6.94 14.74; Hf108 2.12 5.60 14.66; Hf112 -1.39 3.29 14.92; F126 -0.70 6.85 16.61; F128 -3.89 8.33 16.31; Al133 -2.91 7.39 17.59; H134 -2.84 6.29 15.82; C135 -1.95 8.80 18.50; H136 -2.48 9.75 18.47; H137 -1.85 8.52 19.56; H138 -0.93 8.97 18.14; C139 -3.83 5.92 18.43; H140 -3.64 4.94 17.98; H141 -3.53 5.86 19.48; H142 -4.91 6.09 18.41", "saddle 2": "Hf98 -4.04 5.33 14.17; Hf105 -1.25 6.85 14.70; Hf108 2.20 5.59 14.56; Hf112 -1.41 3.28 15.02; F126 -1.25 7.12 16.76; F128 -3.68 8.18 16.29; Al133 -2.72 7.61 17.79; H134 -2.67 5.76 15.52; C135 -2.21 9.17 18.81; H136 -2.72 10.09 18.48; H137 -2.48 9.02 19.86; H138 -1.14 9.38 18.78; C139 -3.60 6.02 18.44; H140 -3.40 5.12 17.86; H141 -3.29 5.81 19.47; H142 -4.69 6.17 18.46", "the path's end": "Hf98 -4.07 5.39 14.13; Hf105 -1.13 6.87 14.70; Hf108 2.00 5.62 14.78; Hf112 -1.40 3.38 14.90; F126 -2.21 6.69 16.48; F128 -3.95 8.45 16.37; Al133 -3.09 7.62 17.78; H134 -2.18 5.27 14.73; C135 -1.83 8.88 18.52; H136 -2.21 9.91 18.54; H137 -1.59 8.61 19.56; H138 -0.87 8.91 17.99; C139 -4.27 6.42 18.71; H140 -4.43 5.48 18.18; H141 -3.86 6.16 19.70; H142 -5.26 6.86 18.88"}, "notes_on_the_results": {"doubts": ["By intermediate 2, Hf103–F129 formed too. The equation doesn't show that, and the energies include it.", "By the surface after the step, Hf106–F125 parted too. The equation doesn't show that, and the energies include it.", "DFT also followed a path whose top lies 0.23 eV lower. It was passed over for a side reaction or for its product, so there may be an easier way.", "DFT also converged a saddle 0.48 eV lower, on a proposed path that it didn't follow. That may belong to only a part of the step or lead to a poorer product, or the barrier may be that much lower."]}, "run_times": ["search for a molecule's low forms with the learned potential OrbMol-v2, 2 runs (10 atoms): 14 to 18 s each on 8 vCPUs (AMD EPYC, Intel Xeon).", "search for the step's paths with the learned potential PET-MAD and D3(BJ) (142 atoms): 9,461 s on 16 vCPUs (AMD EPYC).", "r²SCAN+rVV10 relaxation, with the learned potential PET-MAD choosing the steps, 9 runs (132 to 142 atoms): 49 to 406 s each on 16 vCPUs (AMD EPYC, Intel Xeon).", "r²SCAN+rVV10 single point, with a search for lower electronic states, 15 runs (132 to 142 atoms): 105 to 428 s each on 16 vCPUs (AMD EPYC, Intel Xeon).", "r²SCAN+rVV10 relaxation of a molecule in the DFT code, with the learned potential PET-MAD choosing the steps, 3 runs (10 atoms): 21 to 28 s each on 8 vCPUs (AMD EPYC).", "r²SCAN+rVV10 single point of a molecule in the DFT code, with a search for lower electronic states, 5 runs (10 atoms): 26 to 107 s each on 8 vCPUs (AMD EPYC, Intel Xeon).", "r²SCAN+rVV10 search for saddles and their ends in the DFT code, with the learned potential PET-MAD choosing the steps (142 atoms): 12,397 s on 16 vCPUs (Intel Xeon).", "rev-vdW-DF2 single point of a molecule in the DFT code, with a search for lower electronic states, 4 runs (10 atoms): 22 to 45 s each on 8 vCPUs (AMD EPYC, Intel Xeon).", "RPBE single point of a molecule in the DFT code, with a search for lower electronic states, 4 runs (10 atoms): 12 to 24 s each on 8 vCPUs (AMD EPYC, Intel Xeon).", "HSE06-D3(BJ) single point of a molecule in the DFT code, with a search for lower electronic states, 4 runs (10 atoms): 26 to 53 s each on 8 vCPUs (AMD EPYC, Intel Xeon).", "ωB97M-V single point of a molecule in the DFT code, with a search for lower electronic states, 3 runs (10 atoms): 65 to 136 s each on 8 vCPUs (AMD EPYC, Intel Xeon).", "rev-vdW-DF2 single point, with a search for lower electronic states, 3 runs (132 atoms): 56 to 100 s each on 16 vCPUs (AMD EPYC).", "RPBE single point, with a search for lower electronic states, 3 runs (132 atoms): 46 to 102 s each on 16 vCPUs (AMD EPYC).", "HSE06-D3(BJ) single point, with a search for lower electronic states, 3 runs (132 atoms): 21 to 28 s each on one H200.", "ωB97M-V single point, with a search for lower electronic states, 3 runs (132 atoms): 51 to 54 s each on one H200.", "rev-vdW-DF2 single points on 5 structures in the DFT code, with a search for lower electronic states (142 atoms): 362 s on 16 vCPUs (AMD EPYC).", "RPBE single points on 5 structures in the DFT code, with a search for lower electronic states (142 atoms): 1,213 s on 16 vCPUs (Intel Xeon).", "HSE06-D3(BJ) single points on 5 structures in the DFT code, with a search for lower electronic states (142 atoms): 2,816 s on 16 vCPUs (AMD EPYC).", "ωB97M-V single points on 5 structures in the DFT code, with a search for lower electronic states (142 atoms): 17,747 s on 16 vCPUs (Intel Xeon).", "r²SCAN+rVV10 force constants by finite differences in the DFT code, 6 runs (132 to 142 atoms): 237 to 1,603 s each on 16 vCPUs (AMD EPYC, Intel Xeon).", "r²SCAN+rVV10 force constants by finite differences in the DFT code, 2 runs (10 atoms): 249 to 397 s each on 8 vCPUs (AMD EPYC, Intel Xeon).", "search for bound states with the learned potential PET-MAD and D3(BJ) (142 atoms): 506 s on 16 vCPUs (AMD EPYC).", "search for low forms with the learned potential PET-MAD and D3(BJ) (132 atoms): 2,671 s on 16 vCPUs (AMD EPYC).", "r²SCAN+rVV10 relaxation of a molecule in the DFT code, with the learned potential OrbMol-v2 choosing the steps, 2 runs (10 atoms): 28 to 42 s each on 16 vCPUs (AMD EPYC).", "a run of the DFT code that needed more memory (10 atoms): 49 s on 8 vCPUs (AMD EPYC).", "ωB97M-V single point of a molecule in the DFT code, with a search for lower electronic states (10 atoms): 19 s on one H200."]}